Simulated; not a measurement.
{"formula": "W18O49", "space_group": "P2/m", "property": "relaxed structure and ground state", "method": {"name": "revPBE", "program": "dft", "in_general": "The crystal is relaxed with density functional theory in a plane-wave PAW code, using revPBE, a GGA functional, with spin. DFT starts from a learned potential's guess (PET-MAD or PET-OMat) where that lies near the starting structure, and from the starting structure too where the guess goes far. A few collinear magnetic orders are tried wherever a moment survives, and the relaxation keeps the starting symmetry unless such an order lowers it. All this is at 0 K, for perfectly ordered crystals, without zero-point energy, spin–orbit coupling, a Hubbard U or long-range dispersion forces.", "caveats": ["This is the oxide that is also written WO₂.₇₂."]}, "structure": {"cell": {"a": 14.25, "b": 3.825, "c": 17.941, "beta": 110.67}, "sites": [["W", "2m", 0.0237, 0, 0.7756], ["W", "2m", 0.0705, 0, 0.5724], ["W", "2m", 0.1236, 0, 0.0864], ["W", "2m", 0.2016, 0, 0.4127], ["W", "2m", 0.2457, 0, 0.7559], ["W", "2m", 0.2841, 0, 0.9534], ["W", "2m", 0.3529, 0, 0.2778], ["W", "2m", 0.3677, 0, 0.6269], ["W", "2m", 0.4938, 0, 0.8578], ["O", "1a", 0, 0, 0], ["O", "2m", 0.0367, 0, 0.1505], ["O", "2m", 0.0835, 0, 0.4634], ["O", "2m", 0.0918, 0, 0.3128], ["O", "2m", 0.0975, 0, 0.694], ["O", "2m", 0.1748, 0, 0.8411], ["O", "2m", 0.2057, 0, 0.0153], ["O", "2m", 0.2358, 0, 0.1874], ["O", "2m", 0.2243, 0, 0.6363], ["O", "2m", 0.2905, 0, 0.357], ["O", "2m", 0.3045, 0, 0.5172], ["O", "2m", 0.3544, 0, 0.8685], ["O", "2m", 0.3814, 0, 0.7445], ["O", "2m", 0.4199, 0, 0.1949], ["O", "2m", 0.4111, 0, 0.0366], ["O", "2m", 0.497, 0, 0.3534], ["O", "2n", 0.0312, 0.5, 0.7769], ["O", "2n", 0.0728, 0.5, 0.5757], ["O", "2n", 0.1272, 0.5, 0.0868], ["O", "2n", 0.1977, 0.5, 0.4161], ["O", "2n", 0.2457, 0.5, 0.757], ["O", "2n", 0.2845, 0.5, 0.9492], ["O", "2n", 0.3583, 0.5, 0.2809], ["O", "2n", 0.3641, 0.5, 0.6291], ["O", "2n", 0.4871, 0.5, 0.8603]], "relaxed_in": "revPBE", "starting_structure": "a calculated one from the Materials Project", "before_relaxation": {"space_group": "P2/m", "cell": {"a": 14.199, "b": 3.859, "c": 18.287, "beta": 109.71}, "sites": [["W", "2m", 0.0254, 0, 0.7766], ["W", "2m", 0.083, 0, 0.5834], ["W", "2m", 0.1252, 0, 0.0849], ["W", "2m", 0.1921, 0, 0.4176], ["W", "2m", 0.2537, 0, 0.7605], ["W", "2m", 0.2865, 0, 0.9506], ["W", "2m", 0.3449, 0, 0.2797], ["W", "2m", 0.3725, 0, 0.6277], ["W", "2m", 0.4998, 0, 0.8568], ["O", "1a", 0, 0, 0], ["O", "2m", 0.0289, 0, 0.146], ["O", "2m", 0.0738, 0, 0.4687], ["O", "2m", 0.0862, 0, 0.312], ["O", "2m", 0.105, 0, 0.6998], ["O", "2m", 0.1756, 0, 0.8413], ["O", "2m", 0.2067, 0, 0.0231], ["O", "2m", 0.2267, 0, 0.1898], ["O", "2m", 0.2336, 0, 0.6398], ["O", "2m", 0.2896, 0, 0.3589], ["O", "2m", 0.3081, 0, 0.5215], ["O", "2m", 0.3619, 0, 0.8711], ["O", "2m", 0.3891, 0, 0.7455], ["O", "2m", 0.4115, 0, 0.1961], ["O", "2m", 0.4145, 0, 0.0414], ["O", "2m", 0.4882, 0, 0.3512], ["O", "2n", 0.0338, 0.5, 0.7772], ["O", "2n", 0.0812, 0.5, 0.5835], ["O", "2n", 0.1251, 0.5, 0.0878], ["O", "2n", 0.1899, 0.5, 0.4208], ["O", "2n", 0.2527, 0.5, 0.7606], ["O", "2n", 0.2853, 0.5, 0.9495], ["O", "2n", 0.3498, 0.5, 0.2793], ["O", "2n", 0.3721, 0.5, 0.6322], ["O", "2n", 0.4906, 0.5, 0.8563]]}}, "values": {"volume_Å3_per_atom": 13.66, "density_g_per_cm3": 7.43, "formation_energy_eV_per_atom": -2.0, "band_gap_eV": 0.0, "magnetic_order": "none"}, "measured": ["Measured at an unlisted temperature: a = 14.028 Å, b = 3.783 Å, c = 17.704 Å and β = 110.59° (Lamire et al., Revue de Chimie Minerale 24, 369, 1987; COD 1001678). The relaxed volume is 4.0% larger. In the measured cell, the relaxed fractional coordinates put every atom within 0.07 Å of its measured place."], "notes_on_the_results": {"notes": ["Relaxed W₁₈O₄₉: space group P2/m, 67 atoms in the primitive cell, 13.66 Å³ per atom, 7.43 g/cm³", "Neighbours: W1, W3, W6, W7, W8 and W9 have 6 O at 1.80 to 2.11 Å [WO₆ octahedron, uneven bonds, angles 70 to 107°]. W2 has 6 O at 1.91 to 2.08 Å and 1 W at 2.66 Å [WO₆ octahedron, angles 70 to 99°]. W4 has 6 O (5 at 1.87 to 1.93 and 1 at 2.18 Å) [WO₆ octahedron, uneven bonds, angles 84 to 95°]. W5 has 7 O at 1.91 to 2.11 Å [WO₇ pentagonal bipyramid]. O1, O2, O4, O7, O8, O10, O11, O15, O17, O18, O19, O20, O21, O22, O23, O24 and O25 have 2 W at 1.82 to 2.01 Å (159 to 180° apart). O3, O6, O9 and O12 have 3 W at 2.03 to 2.18 Å. O5 and O13 have 3 W at 2.01 to 2.10 Å. O14 has 2 W at 1.80 and 2.03 Å (166° apart). O16 has 2 W at 1.83 and 2.02 Å (151° apart).", "DFT ends in this structure both from the starting structure and from a learned potential's guess.", "Formation energy: −2.000 eV per atom, from bcc W (space group Im-3m) and O₂ molecules.", "Magnetism: no moments. No lower state came from starting with parallel or opposed spins.", "Band gap (revPBE): none, so it is a metal. Its Fermi level lies about 1.0 eV above a gap of about 0.8 eV, with 10 electrons between them for every 67 atoms. The density of states at the Fermi level, averaged over about 0.1 eV, is 0.20 per eV per atom."]}, "run_times": {"this_calculation": ["The learned potential PET-MAD, first guess at the structure, which DFT may not use (67 atoms): 29 s on 4 vCPUs (Intel Xeon).", "revPBE single point, 26 runs: from 15 s (67 atoms, 24 k-points, light settings) to 2.2 min (67 atoms, 24 k-points, spin-polarised, light settings) on 16 vCPUs, summing to 22 min.", "revPBE relaxation, 3 runs (67 atoms, 7 steps): from 45 s (54 k-points) to 1.7 min (21 k-points, spin-polarised) on 16 vCPUs, summing to 4.0 min.", "revPBE single point with band energies (67 atoms, 60 k-points, bands at 90 k-points): 86 s on 16 vCPUs (AMD EPYC).", "Together these used 7.4 vCPU-hours."]}}